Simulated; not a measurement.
{"formula": "AgPdO2", "space_group": "C2/m", "property": "spin–orbit splittings at the band edges", "method": {"name": "r²SCAN with spin–orbit coupling", "program": "dft", "known_error": "In our tests on 11 semiconductors with no atom heavier than tellurium, r²SCAN's split-off energies were typically 5% under the measured ones (in Carrier and Wei, arXiv:cond-mat/0403409), while its gaps are usually too narrow, and its spin splittings have had only one test against measurement (Sakano et al., arXiv:1205.3005)."}, "notes": ["The bands, and so the gap, were made self-consistent with spin–orbit coupling, with no atom moved.", "The crystal has an inversion, which with time reversal keeps every level twofold, so no band's spins are split.", "Coordinates of k are in the reciprocal axes of the conventional cell.", "The remaining notes are on the crystal's structure and ground state.", "r²SCAN puts Cu's and Ag's filled d levels too high, so such a compound's gap is typically 0.8 to 1.5 eV too narrow, and can close."], "structure": {"cell": {"a": 13.091, "b": 3.027, "c": 6.171, "beta": 117.21}, "sites": [["Ag", "4i", 0.2273, 0, 0.7821], ["Pd", "2a", 0, 0, 0], ["Pd", "2d", 0, 0.5, 0.5], ["O", "4i", 0.0545, 0, 0.7426], ["O", "4i", 0.3935, 0, 0.8225]], "relaxed_in": "r²SCAN", "starting_structure": "a calculated one from the Alexandria database"}, "values": {"r²SCAN_gap_without_the_coupling_eV": 0.43, "r²SCAN_gap_with_the_coupling_eV": 0.43, "valence_top_at": "near k = (0.02, 0.48, −0.5)", "conduction_bottom_at": "zone-boundary point k = (1, 0, −0.5)", "valence_spin_splitting_meV": 0, "valence_spin_splitting_coefficient_α_eV_Å": 0, "conduction_spin_splitting_meV": 0, "conduction_spin_splitting_coefficient_α_eV_Å": 0}, "ground_state": {"method": "r²SCAN", "program": "dft", "energy_above_hull_meV_per_atom": 31, "magnetic_order": "none"}, "notes_on_the_results": {"notes": ["Without the coupling, neither edge is a threefold level that lies clear of the other bands, so no split-off energy is given.", "The remaining notes are on the crystal's structure and ground state.", "The crystal lies 31 meV per atom above another structure of this formula, one from the Materials Project in space group P2/m."]}, "run_times": {"this_property": ["r²SCAN+SOC single point with band energies (8 atoms, 135 k-points, with a search for the band edges over many further k-points): 20 s on 16 vCPUs (Intel Xeon)."]}}